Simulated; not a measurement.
{"formula": "Rh2PdSn4", "space_group": "C2/m", "property": "electric field gradients and quadrupole couplings", "method": {"name": "r²SCAN", "program": "our DFT code", "known_error": "In our tests on 74 crystals, 83 quadrupole couplings of various elements lay typically 10% from the measured ones, and within 25% four times in five, though small ones can be far off."}, "notes": ["The gradients are for atoms at rest. Vzz is the tensor's principal value of largest size. A coupling is the size of eQVzz/h, for the isotope's tabulated quadrupole moment Q (Stone, IAEA, INDC(NDS)-0833, 2021). A site's number counts its element's sites in the structure's order.", "Spin–orbit coupling is left out, which can move the gradients at and beside Sn. In our tests it moved some heavy elements' by next to nothing, and Bi's in Bi₂Se₃ by over half.", "The gradient at Pd is what is left of large parts that cancel. In our repeats of gradients over 0.3 × 10²¹ V/m² that passed our other checks, our DFT code's and VASP's sizes differed by over a quarter at 3 of 36 sites of Pd and 12 of 55 of Pt."], "caution": "Some of these results are doubtful; see the notes after them.", "structure": {"cell": {"a": 13.41, "b": 3.622, "c": 6.559, "beta": 116.52}, "sites": [["Rh", "4i", 0.2482, 0, 0.2995], ["Pd", "2a", 0, 0, 0], ["Sn", "4i", 0.1013, 0, 0.4692], ["Sn", "4i", 0.354, 0, 0.0313]], "relaxed_in": "r²SCAN", "starting_structure": "a calculated one from the Alexandria database"}, "values": {"sites": {"Rh": {"Vzz_1e21_V_per_m2": 4.77, "asymmetry": 0.51}, "Pd": {"Vzz_1e21_V_per_m2": -7.13, "asymmetry": 0.59, "Vzz_axis": "towards a neighbouring Rh", "isotope": "105Pd", "quadrupole_coupling_size_MHz": 114, "highest_NQR_line_MHz": 32.2}, "Sn1": {"Vzz_1e21_V_per_m2": -12.6, "asymmetry": 0.51}, "Sn2": {"Vzz_1e21_V_per_m2": -11.2, "asymmetry": 0.96}}}, "ground_state": {"method": "r²SCAN", "program": "our DFT code", "energy_above_hull_meV_per_atom": 59, "magnetic_order": "none"}, "notes_on_the_results": {"notes": ["By Löwdin's projections, Pd's d orbitals hold 9.34 electrons, and dxy + dx²−y² − (dxz + dyz)/2 − dz² is +0.04, with z along the axis of Vzz. These counts move charge from anions to cations, so they compare only between sites with like neighbours, and to about 0.03 electron. A positive imbalance makes Vzz more positive, but uneven p orbitals, which aren't counted, often outweigh it.", "At Rh, Sn1 and Sn2, a coarser mesh of k-points may change the gradient by up to a quarter, or by 0.04 × 10²¹ V/m² where it is small.", "Where the asymmetry is near 1, Vzz's sign and axis say little."]}, "run_times": {"this_property": ["Our DFT code, r²SCAN single point with electric field gradients, 2 runs (7 atoms): 17 s (1,500 k-points) and 64 s (3,000 k-points) on 16 vCPUs.", "Our DFT code, r²SCAN single point (7 atoms, 648 k-points): 6 s on 16 vCPUs (AMD EPYC).", "Together these used 23 vCPU-minutes."]}}